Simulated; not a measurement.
{"fragment": "SiH3Br", "formula": "SiH3Br", "face": "C54-TiSi₂(131)", "about": "Part of a network of reactions for the thermal atomic layer deposition of TiSi2 on itself. The slab was cut from the crystal at rev-vdW-DF2's lattice (a = 4.805, b = 8.267, c = 8.541 Å), and is 7.5 Å thick, with its lowest 50% of atoms held and Si and Ti outermost. In rev-vdW-DF2 its surface energy is 10% above that of the lowest face that was tried, (111), at chemical potentials midway between those of the film's equilibria with its two neighbouring solids. In rev-vdW-DF2's tests of this slab with Cl, CO and an adatom, a finer k-mesh than the energies' moved an energy of adsorption by up to 0.01 eV (0.8%), a wider cell (where the site was the same) by 0.008 eV (0.5%), and more held layers by 0.01 eV (0.7%), where the percentages are of those energies' mean size. By rev-vdW-DF2's static energies this ending would take up more Si even at the film's Si-poor limit, so a lone fragment here binds to a face that would probably be partly covered. The film is taken to be this form of the crystal, though it may grow in another, or be amorphous.", "method": "Plane-wave PAW DFT. rev-vdW-DF2 made the structures and vibrations, from starts that learned potentials proposed, and r²SCAN+rVV10, optB88-vdW and RPBE are single points on those structures. optB88-vdW is close kin to rev-vdW-DF2, so their agreement shows little, and RPBE has no dispersion, so it binds large fragments too weakly. A star marks what is adsorbed. Each fragment is alone in its cell on a clean face, where a film that grows is crowded and rough. Energies are electronic, with no zero-point energy unless they say so. The slab is Ti24Si48, with its lowest 36 atoms held, in a cell of 1.11 nm² by 25 Å, with a dipole correction. Its k-mesh is 2×2 shifted for structures and 3×3 shifted for energies, which are extrapolated from a Gaussian smearing of 0.2 eV. Each energy had a search for lower electronic states. rev-vdW-DF2's also tested for a magnet, and the other methods have spin only where it found one. Free molecules and solids were relaxed in rev-vdW-DF2 too, in cells and meshes of their own, and each method has one cutoff for them and the slab. Atoms count as bonded within 1.22 times the sum of their covalent radii plus 0.1 Å, and hollows of different stacking aren't told apart. Wavenumbers are with the slab held still, so by the reduced mass the stretch of a bond to one of its atoms is too low, by up to about half where that atom is much the lighter.", "search": "The learned potential PET-MAD relaxed 40 starts, which were made by bringing the free molecule down onto the face, and as that could put its centre on the slab, 24 more that were docked. It then tried 16 changes to the lowest. Another learned potential relaxed 96 more starts. DFT relaxed 4 of the proposed structures.", "known_errors": ["Against 9 binding energies of H, O and small molecules on Ru, Rh and Ir, derived from measurements, the mean absolute error was 0.33 eV (29% of the mean size) in rev-vdW-DF2, 0.49 (43%) in r²SCAN+rVV10, 0.33 (29%) in optB88-vdW and 0.29 (25%) in RPBE. In rev-vdW-DF2, all of them were too strong. RPBE's error is mostly that of NH₃ and two alkanes, which it binds too weakly or not at all. In rev-vdW-DF2, 7 differences between them of over 0.2 eV (0.61 on average) were 25% off, and 100% had the right sign. So rev-vdW-DF2 missed our pass mark (0.2 eV and 25%, with differences under 50% off and 85% right in sign). Trends between faces are barely tested. No measured case had a halogen, a precursor or a large ligand, or was on Mo or a compound.", "A random 75 early fragments were searched again, about three times as hard and from another seed. In rev-vdW-DF2 that found a state over 0.1 eV lower (3% of a mean formation energy) in 6 of them, by at most 0.8 eV. The larger ones among them had had about 50 to 65 starts on PET-MAD, where later ones have 112."], "first_starts_that_became_something_else_on_PET-MAD": {"SiH3* + Br*": 9, "SiH2* + Br* + H*": 6, "SiH2Br* + H*": 1}, "adsorption_energy_eV": {"reaction": "SiH3Br(g) → SiH3Br*", "rev-vdW-DF2": -1.68, "r²SCAN+rVV10": -1.71, "optB88-vdW": -1.62, "RPBE": -0.77, "range": "0.94 eV, 65% of their mean size (0.09 eV without RPBE)", "signs": "agree"}, "formation_energy_eV": {"reaction": "SiH4(g) + HBr(g) → SiH3Br* + H2(g)", "rev-vdW-DF2": -2.42, "r²SCAN+rVV10": -2.48, "optB88-vdW": -2.38, "RPBE": -1.45, "range": "1.03 eV, 47% of their mean size (0.10 eV without RPBE)", "signs": "agree"}, "desorption": {"about": "Whole, by detailed balance with an ideal gas, assuming that every collision sticks with no barrier, on 15 sites a nm². It may react sooner. The adsorbate's atoms vibrate harmonically on a rigid slab, with imaginary modes and those under 50 cm⁻¹ raised to that, which understates the entropy of what is loosely bound.", "°C": [200, 300, 400], "rev-vdW-DF2_zero_point_change_on_adsorbing_eV": -0.01, "free_energy_of_adsorption_at_10_Pa_eV": {"rev-vdW-DF2": [-0.46, -0.22, 0.03], "r²SCAN+rVV10": [-0.49, -0.24, 0.0], "optB88-vdW": [-0.4, -0.15, 0.09], "RPBE": [0.45, 0.7, 0.94]}, "log10_rate_constant_per_s": {"rev-vdW-DF2": [-1.1, 1.9, 4.0], "r²SCAN+rVV10": [-1.4, 1.7, 3.8], "optB88-vdW": [-0.4, 2.5, 4.5], "RPBE": [8.7, 10.0, 10.9], "range": [10.1, 8.3, 7.1], "range_without_RPBE": [1.0, 0.8, 0.7]}}, "in_rev-vdW-DF2": {"bonded": "Si to 2 Ti; H to 1 Ti; Br to 1 Ti", "bonds_to_the_slab_Å": {"Si1–Ti(s)": [2.56, 2.92], "H3–Ti(s)": [1.85], "Br5–Ti(s)": [2.48]}, "own_bonds_Å": {"Si1–H2": 1.49, "Si1–H3": 1.66, "Si1–H4": 1.5, "Si1–Br5": 2.71}, "bader_charge_e": -0.78, "bader_charges_e": {"Si1": 1.65, "H2": -0.65, "H3": -0.59, "H4": -0.65, "Br5": -0.54}, "work_function_eV": {"clean": 4.38, "with_it": 4.68}, "d_band_centre_of_the_bonded_atoms_when_clean_eV": 1.09, "largest_move_of_a_slab_atom_Å": 0.21, "wavenumbers_cm-1": "39 54 97 150 192 269 436 480 703 718 910 1206 1362 2075 2133", "poses_and_their_eV_above_it_on_the_structures_mesh": [["Si to 2 Ti; H to 1 Ti; Br to 1 Ti", 0.0], ["Si to 2 Ti; H to 1 Ti (×2)", 0.38]], "structure_Å": "Si1 0.00 0.00 1.90; H2 1.12 0.17 2.87; H3 0.54 -1.40 1.19; H4 -1.20 -0.47 2.68; Br5 -0.62 2.56 2.50; Ti(s) 0.30 -0.74 -0.53; Ti(s) -0.60 2.18 0.06"}, "doubts": ["Some of these results are doubtful; see the notes after them."], "notes_on_the_results": {"doubts": ["In DFT 1 of its 4 starts didn't stay whole, and the lowest of those became SiH3* + Br*, so this minimum may be a high and short-lived one, whose energy is no guide to how strongly the face binds it."]}, "run_times": ["a search for a fragment's poses with the learned potential PET-MAD (77 atoms): 236 s on 16 vCPUs (AMD EPYC).", "relaxations with a learned potential, and not DFT (77 atoms): 15 s on one shared H100.", "rev-vdW-DF2 relaxation of a slab, 5 runs (72 to 77 atoms): 31 to 252 s each on 16 vCPUs (AMD EPYC, Intel Xeon).", "rev-vdW-DF2 single point on a slab, with a search for lower electronic states, 3 runs (72 to 77 atoms): 14 to 1,055 s each on 16 vCPUs (AMD EPYC, Intel Xeon).", "r²SCAN+rVV10 single point on a slab, with a search for lower electronic states, 2 runs (72 to 77 atoms): 104 to 356 s each on 16 vCPUs (AMD EPYC, Intel Xeon).", "optB88-vdW single point on a slab, with a search for lower electronic states, 2 runs (72 to 77 atoms): 31 to 106 s each on 16 vCPUs (AMD EPYC, Intel Xeon).", "RPBE single point on a slab, with a search for lower electronic states, 2 runs (72 to 77 atoms): 40 to 44 s each on 16 vCPUs (AMD EPYC, Intel Xeon).", "rev-vdW-DF2 force constants of an adsorbate by finite differences in the DFT code (77 atoms): 477 s on 16 vCPUs (AMD EPYC)."]}